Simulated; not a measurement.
{"title": "Dissociative adsorption, on bare TiN(100): BH₃ monomer dissociates at its bond to H", "sort": "dissociative adsorption", "process": "Steps of this sort occur in chemical vapour and atomic layer deposition. These molecules and this surface are one of many combinations that were calculated for comparison, and need not be a working process.", "equation": "BH₃ → BH₂* + H*", "notation": "A star marks what is bound to the surface. BH₃ arrives as a monomer. Such compounds can form dimers or chains, and the energies leave out what it takes to part those.", "surface": "bare TiN(100)", "molecules": ["BH₃, borane"], "series": [{"series": "on several surfaces: BH₃ monomer dissociates at its bond to H", "what_changes": "the surface", "here": "bare TiN(100)"}, {"series": "on bare TiN(100): BL₃ dissociates at its bond to L", "what_changes": "the ligand L", "here": "H (monomer)"}], "method": {"slab": "The slab was cut from the bulk crystal, with 4 atomic layers. The lowest 2 are held at the bulk's places. The cell has r²SCAN+rVV10's own lattice constants. For this record DFT relaxed all but the 52 held atoms of the slab's 104 (Ti₅₂N₅₂), in a periodic cell of 10.77 by 10.77 Å at 90° (1.16 nm²) that is 22.5 Å high.", "dft": "Plane-wave PAW DFT in our DFT code, with a cutoff of 510 eV (around which the plane waves fade out), a 3×3 mesh of k-points centred on Γ, Gaussian smearing of 0.2 eV and a dipole correction. Each gas is one molecule in a box, at the same cutoff. Structures were converged on r²SCAN+rVV10's own forces, to 0.03 eV/Å unless a doubt says otherwise, by our optimiser, in which a learned potential only chooses the next point. Each energy is then a single point with a search for lower electronic states, magnetic ones included. The values in rev-vdW-DF2 and RPBE are such single points on r²SCAN+rVV10's structures, and not those methods' own minima or saddles. RPBE has no dispersion term, so can put a state that dispersion binds, as it does a large adsorbed molecule, far too high.", "search": "Paths were searched with the potential PET-MAD (PET-MAD-S 1.6, learned from r²SCAN without spin), with D3(BJ) added. From 6 choices of reacting atoms it relaxed 196 poses with the bonds half made, tried to climb from 11 of them to saddles, and drove the bonds from 20 other starts, and found 19 paths, repeats included. The choices were of these sorts: with the molecule's B brought to an N atom bonded to five Ti, and its H to a Ti atom bonded to five N; over one Ti atom; with the molecule's B brought to a Ti atom bonded to five N, and its H to a Ti atom bonded to five N. A second learned potential made 121 further searches for saddles and relaxed 200 poses of the adsorbed gas. 2 of the lowest paths were then tried in DFT. The record gives one that runs downhill from the gas if there is one, and otherwise the lowest, preferring those without side reactions. Each saddle has a negative curvature in DFT, and was followed down on both sides. A lower path, or another reaction altogether, may exist. Any barrier between the gas and the path's start wasn't searched for in DFT.", "zero_point_terms": "They are harmonic, from the vibrations of 14 atoms at and around the reacting bonds, with all the others held. Each is for r²SCAN+rVV10's own states, and needn't suit a method whose value is between others.", "warnings": "The optimiser's points go through the program's interface for dynamics, which can warn of a trajectory's energy whenever the search jumps to an unrelated structure. A real change of electronic state at a given structure shows against its single point, and is then listed as a doubt."}, "known_errors": ["This sort of step missed our check against measurements. Against 10 barriers from the gas to the dissociation of H₂, CH₄ and NH₃ on elemental metals, derived from experiments, r²SCAN+rVV10 was off by 0.34 eV on average (55% of their mean size), and too low in 9. Of 24 differences over 0.3 eV between those cases, r²SCAN+rVV10 had the right sign in 24, and was off by 0.26 eV (35%) on average. Most of the references are for a rigid face, where ours relaxes. That of H₂ on Ru is on the way in from the gas, where ours is a later saddle. No precursor was checked.", "In 97 random steps of this kind, searched with one potential, a second search with twice the tries found a path more than 0.1 eV lower, or one with no barrier, in 16, where barriers averaged 0.9 eV. Three slower ones hadn't ended, and neither search can find a mechanism that wasn't among its routes.", "On our structures, mostly of non-metals, VASP's single points repeated 133 of r²SCAN+rVV10's barriers to 0.008 eV on average (1% of their mean size), and 159 reaction energies to 0.012 eV (1%). A finer k-mesh moved such values by under 0.01 eV on average (under 1%), and by 0.17 eV at most.", "Reactions weren't tested so.", "Energies are electronic ones, extrapolated to no smearing, with no zero-point, thermal or entropy terms and no spin–orbit coupling. They hold for this slab and coverage, and the slab's size wasn't varied for this case."], "reacting_bonds": {"site_and_mechanism": "with the molecule's B brought to a Ti atom bonded to five N, and its H to a Ti atom bonded to five N", "bonds_to_break": ["B105–H107"], "pairs_that_the_search_drew_together": ["B105–Ti82", "H107–Ti86"]}, "outcome": "One saddle was found on the path.", "values": [{"quantity": "barrier", "definition": "The energy of the saddle less that of the path's start.", "eV": {"r²SCAN+rVV10": 1.56, "rev-vdW-DF2": 1.52, "RPBE": 1.61}, "agreement": "The slab's 2 methods with dispersion span 0.04 eV, or 3% of r²SCAN+rVV10's value.", "zero_point_term_to_add_eV": {"r²SCAN+rVV10": -0.17}}, {"quantity": "saddle's energy from the gas", "definition": "The energy of the saddle less that of the reactants apart. It's negative where the saddle lies below the gas's level.", "eV": {"rev-vdW-DF2": -0.83, "RPBE": -0.12}, "zero_point_term_to_add_eV": {"r²SCAN+rVV10": -0.01}}, {"quantity": "reverse barrier", "definition": "The energy of the saddle less that of the path's end.", "eV": {"r²SCAN+rVV10": 0.41, "rev-vdW-DF2": 0.34, "RPBE": 0.39}, "agreement": "The slab's 2 methods with dispersion span 0.07 eV, or 17% of r²SCAN+rVV10's value.", "zero_point_term_to_add_eV": {"r²SCAN+rVV10": -0.03}}, {"quantity": "adsorption energy", "definition": "The energy of the path's start less that of the reactants apart. It's negative where the gas binds, before it reacts. Only places near the reacting sites were searched.", "eV": {"r²SCAN+rVV10": -2.53, "rev-vdW-DF2": -2.35, "RPBE": -1.73}, "agreement": "The slab's 2 methods with dispersion agree on the sign, and span 0.18 eV, or 7% of r²SCAN+rVV10's value. RPBE, without dispersion, has the same sign as r²SCAN+rVV10.", "zero_point_term_to_add_eV": {"r²SCAN+rVV10": 0.16}}, {"quantity": "reaction energy", "definition": "The energy of the path's end less that of the reactants apart. It's negative where the step releases energy. The product is the minimum in which this path ends, and may not be the lowest.", "eV": {"r²SCAN+rVV10": -1.39, "rev-vdW-DF2": -1.17, "RPBE": -0.52}, "agreement": "The slab's 2 methods with dispersion agree on the sign, and span 0.22 eV, or 16% of r²SCAN+rVV10's value. RPBE, without dispersion, has the same sign as r²SCAN+rVV10.", "zero_point_term_to_add_eV": {"r²SCAN+rVV10": 0.02}}], "rate_constants": {"about": "log₁₀ of rates in s⁻¹ over one saddle at one site, by harmonic transition-state theory. Each takes its method's energies, and r²SCAN+rVV10's quantum vibrations of the atoms that the zero-point terms cover, with those under 50 cm⁻¹ raised to that. The spread is that of the methods with dispersion. It isn't the whole error, since tunnelling, other paths, anharmonic motion and the other atoms' entropy are left out. None is given where a barrier is too low for the theory, or from a molecule that the method binds by under 3kT. They haven't been checked against measurements, and aren't rates of growth or etching.", "tables": [{"of": "From the path's start over the saddle. The molecule can desorb instead, so this doesn't rank gases by how readily they react.", "rates": [{"celsius": 100, "log10_per_second": {"r²SCAN+rVV10": -5.6, "rev-vdW-DF2": -5.0, "RPBE": -6.2}, "spread_in_decades": 0.6}, {"celsius": 200, "log10_per_second": {"r²SCAN+rVV10": -1.4, "rev-vdW-DF2": -1.0, "RPBE": -1.9}, "spread_in_decades": 0.4}, {"celsius": 300, "log10_per_second": {"r²SCAN+rVV10": 1.3, "rev-vdW-DF2": 1.7, "RPBE": 0.9}, "spread_in_decades": 0.4}, {"celsius": 400, "log10_per_second": {"r²SCAN+rVV10": 3.2, "rev-vdW-DF2": 3.5, "RPBE": 2.9}, "spread_in_decades": 0.3}]}, {"of": "Backwards from the path's end over the saddle.", "rates": [{"celsius": 100, "log10_per_second": {"r²SCAN+rVV10": 7.5, "rev-vdW-DF2": 8.5, "RPBE": 7.8}, "spread_in_decades": 1.0}, {"celsius": 200, "log10_per_second": {"r²SCAN+rVV10": 8.6, "rev-vdW-DF2": 9.4, "RPBE": 8.8}, "spread_in_decades": 0.8}, {"celsius": 300, "log10_per_second": {"r²SCAN+rVV10": 9.3, "rev-vdW-DF2": 10.0, "RPBE": 9.5}, "spread_in_decades": 0.7}, {"celsius": 400, "log10_per_second": {"r²SCAN+rVV10": 9.9, "rev-vdW-DF2": 10.4, "RPBE": 10.0}, "spread_in_decades": 0.5}]}]}, "notes": ["RPBE's values are less sure, since the program warned of the path's start (density in vacuum)."], "states": {"about": "All of these are r²SCAN+rVV10's, unless a key names another method. An atom's number is its place in the cell, and a bonded neighbour is any atom within about 1.3 times the sum of the covalent radii, which at a saddle can be a mere contact. Energies count from the surface before the step, with any arriving gas far away. An imaginary wavenumber is from DFT's curvature along a direction that the optimiser's model gave, so its size is a lower limit. Stiff vibrations are the harmonic ones above 1300 cm⁻¹, of the atoms around the reacting bonds alone. Where a molecule has no bound empty level, its LUMO is a state of its box. A d band's centre is taken from 10 eV below the Fermi level to 5 eV above. The dipole is the whole cell's, and is positive where its positive end is on top.", "in_order": [{"state": "the surface before the step", "is": "a minimum", "bonded_neighbours_Å": {"Ti82": "N69 2.00, N104 2.12, N95 2.12, N103 2.12, N94 2.12", "Ti86": "N73 2.00, N93 2.12, N94 2.12, N95 2.12, N99 2.12"}, "bader_charges_e": {"Ti82": 1.84, "Ti86": 1.84}, "work_function_eV": 2.79, "d_band_centres_from_the_fermi_level_eV": {"Ti82": 0.6, "Ti86": 0.6}, "dipole_e_Å": -0.14}, {"state": "the arriving gas", "is": "a molecule of BH₃", "lengths_Å": {"B105–H107": 1.19}, "stiff_vibrations_per_cm": [2562, 2691, 2692], "bonded_neighbours_Å": {"B105": "H107 1.19, H108 1.19, H106 1.19", "H107": "B105 1.19"}, "bader_charges_e": {"B105": 1.94, "H107": -0.65}, "homo_lumo_gap_eV": {"r²SCAN+rVV10": 6.27}}, {"state": "the path's start", "is": "a minimum", "energy_eV": -2.53, "lengths_Å": {"B105–H107": 1.27, "B105–Ti82": 2.5, "H107–Ti86": 3.94}, "stiff_vibrations_per_cm": [1304, 1372, 2031, 2060, 2386], "bonded_neighbours_Å": {"Ti82": "H107 2.02, N69 2.04, N95 2.05, N94 2.13, N104 2.13, N103 2.18", "Ti86": "N73 1.99, N99 2.10, N93 2.11, N94 2.12, N95 2.13", "B105": "H108 1.22, H106 1.27, H107 1.27, N103 1.54", "H107": "B105 1.27, Ti82 2.02"}, "bader_charges_e": {"Ti82": 1.85, "Ti86": 1.84, "B105": 1.91, "H107": -0.63, "sum over the atoms from the gas": 0.03}, "work_function_eV": 3.15, "dipole_e_Å": -0.39, "other_bonds_since_the_reactants": "Ti81–H106, Ti82–H107 and N103–B105 formed"}, {"state": "the saddle", "is": "a saddle", "lengths_Å": {"B105–H107": 3.29, "B105–Ti82": 2.59, "H107–Ti86": 2.05}, "imaginary_wavenumber_per_cm": 222, "stiff_vibrations_per_cm": [1339, 2196, 2511], "bonded_neighbours_Å": {"Ti82": "H107 2.02, N95 2.07, N94 2.10, N69 2.16, N104 2.20, N103 2.22", "Ti86": "H107 2.05, N73 2.08, N94 2.13, N95 2.14, N99 2.15, N93 2.15", "B105": "H108 1.21, H106 1.25, N103 1.45", "H107": "Ti82 2.02, Ti86 2.05"}, "bader_charges_e": {"Ti82": 1.8, "Ti86": 1.85, "B105": 1.65, "H107": -0.51, "sum over the atoms from the gas": -0.18}, "work_function_eV": 3.4, "dipole_e_Å": -0.55, "other_bonds_since_the_reactants": "Ti81–H106 and N103–B105 formed"}, {"state": "the path's end", "is": "a minimum", "energy_eV": -1.39, "lengths_Å": {"B105–H107": 4.7, "B105–Ti82": 2.64, "H107–Ti86": 1.76}, "stiff_vibrations_per_cm": [1305, 1549, 2236, 2488], "bonded_neighbours_Å": {"Ti82": "N69 2.03, N95 2.04, N94 2.11, N104 2.14, N103 2.18", "Ti86": "H107 1.76, N93 2.11, N99 2.12, N94 2.12, N95 2.14, N73 2.23", "B105": "H108 1.21, H106 1.24, N103 1.45", "H107": "Ti86 1.76"}, "bader_charges_e": {"Ti82": 1.82, "Ti86": 1.91, "B105": 1.64, "H107": -0.52, "sum over the atoms from the gas": -0.2}, "work_function_eV": 3.59, "dipole_e_Å": -0.68, "other_bonds_since_the_reactants": "Ti81–H106 and N103–B105 formed"}]}, "structures": {"about": "Positions in Å of the reacting groups and the atoms that hold them, with the vacuum along +z. The slab is periodic in its plane, so two bonded atoms may be printed a cell apart. The minima and saddles are r²SCAN+rVV10's.", "the path's start": "N69 9.94 4.14 10.24; N73 12.43 2.49 10.24; Ti81 8.29 1.58 12.29; Ti82 10.01 4.15 12.29; Ti86 12.45 2.48 12.23; N93 12.84 0.41 12.39; N94 10.37 2.06 12.35; N95 12.02 4.56 12.40; N99 14.49 2.90 12.40; N103 7.87 3.73 12.39; N104 9.52 6.22 12.38; B105 8.19 3.51 13.89; H106 8.24 2.28 14.18; H107 9.35 3.94 14.18; H108 7.41 4.04 14.66", "the saddle": "N69 9.95 4.14 10.28; N73 12.42 2.49 10.28; Ti81 8.29 1.56 12.28; Ti82 10.08 4.08 12.43; Ti86 12.38 2.52 12.36; N93 12.82 0.42 12.40; N94 10.32 2.00 12.25; N95 12.07 4.64 12.27; N99 14.49 2.92 12.41; N103 7.89 3.73 12.35; N104 9.54 6.21 12.39; B105 7.95 3.49 13.78; H106 8.18 2.34 14.19; H107 11.23 3.27 13.88; H108 7.67 4.31 14.63", "the path's end": "N69 9.95 4.14 10.26; N73 12.43 2.48 10.24; Ti81 8.29 1.57 12.29; Ti82 10.01 4.14 12.29; Ti86 12.44 2.47 12.46; N93 12.84 0.40 12.36; N94 10.36 2.06 12.35; N95 12.01 4.57 12.37; N99 14.51 2.90 12.37; N103 7.87 3.74 12.31; N104 9.53 6.22 12.38; B105 7.89 3.56 13.75; H106 8.15 2.44 14.21; H107 12.44 2.46 14.22; H108 7.69 4.46 14.54"}, "run_times": ["search for the step's paths with the learned potential PET-MAD and D3(BJ) (108 atoms): 2,023 s on 16 vCPUs (AMD EPYC).", "first guesses at the step's saddles with the learned potential PET-MAD and D3(BJ) (108 atoms): 194 s on 16 vCPUs (Intel Xeon).", "searches for saddles and their ends with a learned potential, and not DFT, 3 runs (108 atoms): 7 to 43 s each on one shared H100.", "turning groups about their bonds, with no energies: 2 s on 4 vCPUs (AMD EPYC).", "relaxations with a learned potential, and not DFT, 2 runs (108 atoms): 13 to 41 s each on one shared H100.", "checks of the proposed structures with the learned potential PET-MAD and D3(BJ) (108 atoms): 91 s on 8 vCPUs (Intel Xeon).", "r²SCAN+rVV10 relaxation in our DFT code, with the learned potential PET-MAD choosing the steps, 3 runs (104 to 108 atoms): 167 to 277 s each on 16 vCPUs (AMD EPYC, Intel Xeon).", "r²SCAN+rVV10 single point in our DFT code, with a search for lower electronic states, 6 runs (104 to 108 atoms): 669 to 1,774 s each on 16 vCPUs (AMD EPYC, Intel Xeon).", "r²SCAN+rVV10 relaxation of a molecule in our DFT code, with the learned potential PET-MAD choosing the steps (4 atoms): 14 s on 8 vCPUs (AMD EPYC).", "r²SCAN+rVV10 single point of a molecule in our DFT code, with a search for lower electronic states (4 atoms): 16 s on 8 vCPUs (AMD EPYC).", "r²SCAN+rVV10 search for saddles and their ends in our DFT code, with the learned potential PET-MAD choosing the steps (108 atoms): 1,594 s on 16 vCPUs (AMD EPYC).", "search for the lowest product with the learned potential PET-MAD and D3(BJ) (108 atoms): 236 s on 16 vCPUs (AMD EPYC).", "rev-vdW-DF2 single point of a molecule in our DFT code, with a search for lower electronic states (4 atoms): 22 s on 8 vCPUs (AMD EPYC 9755).", "RPBE single point of a molecule in our DFT code, with a search for lower electronic states (4 atoms): 10 s on 8 vCPUs (AMD EPYC 9755).", "rev-vdW-DF2 single point in our DFT code, with a search for lower electronic states (104 atoms): 488 s on 16 vCPUs (AMD EPYC).", "RPBE single point in our DFT code, with a search for lower electronic states (104 atoms): 362 s on 16 vCPUs (AMD EPYC).", "rev-vdW-DF2 single points on 3 structures in our DFT code, with a search for lower electronic states (108 atoms): 2,211 s on 16 vCPUs (Intel Xeon).", "RPBE single points on 3 structures in our DFT code, with a search for lower electronic states (108 atoms): 1,888 s on 16 vCPUs (Intel Xeon).", "r²SCAN+rVV10 force constants by finite differences in our DFT code, 4 runs (104 to 108 atoms): 2,585 to 8,684 s each on 16 vCPUs (AMD EPYC, Intel Xeon).", "r²SCAN+rVV10 force constants by finite differences in our DFT code (4 atoms): 91 s on 8 vCPUs (AMD EPYC 9755)."]}